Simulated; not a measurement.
{"formula": "CaTc2F11", "space_group": "I4/mcm", "property": "relaxed structure and formation energy", "method": {"name": "r²SCAN", "program": "dft", "known_error": "On oxides and halides in our tests, it missed measured formation enthalpies by 0.07 eV per atom and volumes by 1% on average. Its competing phases and elements may have used any of our builds. Put on one zero, their energies agreed within 0.13 meV per atom in nine of ten, but about one magnetic run in fifty ended in another state."}, "notes": ["A learned potential took the relaxation's first steps, and DFT finished it. No distortion of lower symmetry was looked for, except any that an order of spins or orbitals brings, so the crystal may be unstable against one.", "The hull is built from a list of measured and predicted phases of these elements, in the same method. Most of those were relaxed by a learned potential and then loosely by DFT, which in a few left the potential's cell as it was.", "In our tests the cohesive energies of 22 transition metals missed by 0.4 eV per atom on average, and a compound carries its elements' errors in proportion.", "The density takes Tc's mass number as 98.", "The states at the Fermi level are averaged over about 0.1 eV.", "A label such as F1 counts that element's sites, in the structure's order.", "The formation energy is relative to fcc Ca, hcp Tc and F₂ molecules.", "Our list of phases has no other structure of this formula, so none was compared.", "Technetium has no stable isotope, so this crystal is radioactive.", "Without a U, r²SCAN can turn an insulating oxide or halide with moments into a metal.", "r²SCAN can give a metal moments that are too large, or that the real one lacks, and can choose the wrong order."], "caution": "Some of these results are doubtful; see the notes after them.", "values": {"formation_energy_eV_per_atom": -2.75, "energy_above_hull_meV_per_atom": 17, "cohesive_energy_eV_per_atom": 4.48, "band_gap_eV": 0.0, "states_at_fermi_level_per_eV_per_atom": 0.54, "unenhanced_sommerfeld_coefficient_mJ_per_K2_per_mol_of_atoms": 1.27, "density_g_per_cm3": 3.67, "volume_Å3_per_atom": 14.39, "magnetic_order": "ferromagnetic", "kind_of_order_is_decided_in_this_method": false, "net_moment_μB_per_formula_unit": 5.0, "dimensions_of_bonding": 3, "is_polar": false, "nearest_neighbours_Å": {"Tc–F": 1.81, "Ca–F": 2.39}, "neighbours": {"Ca": "8 F at 2.39 Å", "Tc": "6 F (1 at 1.81, 4 at 1.91 and 1 at 2.02 Å) [TcF₆ octahedron, uneven bonds]", "F1": "2 Tc at 2.02 Å (180° apart)", "F2": "1 Tc at 1.81 Å", "F3": "1 Tc at 1.91 Å and 1 Ca at 2.39 Å"}, "lowest_mixture_of_other_formulas": [{"formula": "CaTcF6", "space_group": "R-3", "share_of_atoms": 0.571, "formation_energy_eV_per_atom": -3.155, "structure_is_by_analogy": true}, {"formula": "TcF6", "space_group": "Pnma", "share_of_atoms": 0.25, "formation_energy_eV_per_atom": -2.158, "structure_is_from": "the Materials Project"}, {"formula": "TcF4", "space_group": "Fdd2", "share_of_atoms": 0.179, "formation_energy_eV_per_atom": -2.376, "structure_is_from": "our own calculations"}], "energy_above_that_mixture_meV_per_atom": 17}, "structure": {"cell": {"a": 8.821, "c": 10.354}, "sites": [["Ca", "4a", 0, 0, 0.25], ["Tc", "8h", 0.1619, 0.6619, 0], ["F", "4d", 0, 0.5, 0], ["F", "8h", 0.3071, 0.8071, 0], ["F", "32m", 0.0572, 0.2239, 0.3709]], "relaxed_in": "r²SCAN", "before_relaxation": {"source": "a calculated one from the Alexandria database", "space_group": "I4/mcm", "cell": {"a": 8.962, "c": 10.495}, "sites": [["Ca", "4a", 0, 0, 0.25], ["Tc", "8h", 0.1618, 0.6618, 0], ["F", "4d", 0, 0.5, 0], ["F", "8h", 0.307, 0.807, 0], ["F", "32m", 0.0581, 0.2245, 0.3701]]}}, "notes_on_the_results": {"notes": ["Through its 8 F, Ca shares corners with 8 Tc. Through its 6 F, Tc shares corners with 4 Ca and 1 Tc (Tc–F–Tc 180°).", "The magnetic order is undecided, since the lowest states are too close to rank with confidence.", "Its Fermi level lies less than 0.1 eV below a gap of about 1.6 eV, with 2 holes between them for every 28 atoms."]}, "run_times": {"relaxation_and_ground_state": ["The learned potential PET-MAD, first guess at the structure, which DFT may not use (28 atoms): 11 s on 4 vCPUs (AMD EPYC).", "r²SCAN single point, 2 runs (28 atoms): 16 s (4×4×4 k-mesh, light settings) and 24 s (3×3×3 k-mesh, spin-polarised) on 4 vCPUs (Intel Xeon).", "r²SCAN single point, 13 runs (spin-polarised): from 15 s (28 atoms, 4×4×4 k-mesh, light settings) to 92 s (56 atoms, 108 k-points) on 16 vCPUs (Intel Xeon), summing to 9.1 min.", "r²SCAN relaxation, 6 runs (spin-polarised): from 20 s (28 atoms, 5×5×5 k-mesh, 6 steps) to 3.2 min (56 atoms, 54 k-points, 7 steps) on 16 vCPUs, summing to 9.5 min.", "r²SCAN single point with band energies, 2 runs (28 atoms, 6×6×6 k-mesh, spin-polarised): 86 s (bands at 59 k-points) and 1.8 min (bands at 15 k-points) on 16 vCPUs (Intel Xeon).", "Together these used 5.9 vCPU-hours."]}}